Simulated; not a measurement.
{"formula": "Nb3Cr8Al", "space_group": "R3m", "property": "relaxed structure and formation energy", "method": {"name": "r²SCAN", "program": "dft", "known_error": "On alloys and other crystals with few anions or none in our tests, it missed measured formation enthalpies by 0.05 eV per atom and volumes by 1.5% on average. Its competing phases and elements may have used any of our builds. Put on one zero, their energies agreed within 0.13 meV per atom in nine of ten, but about one magnetic run in fifty ended in another state."}, "notes": ["A learned potential took the relaxation's first steps, and DFT finished it. No distortion of lower symmetry was looked for, except any that an order of spins or orbitals brings, so the crystal may be unstable against one.", "The hull is built from a list of measured and predicted phases of these elements, in the same method. Most of those were relaxed by a learned potential and then loosely by DFT, which in a few left the potential's cell as it was.", "In our tests the cohesive energies of 22 transition metals missed by 0.4 eV per atom on average, and a compound carries its elements' errors in proportion.", "The states at the Fermi level are averaged over about 0.1 eV.", "A label such as Nb1 counts that element's sites, in the structure's order.", "The formation energy is relative to bcc Nb, antiferromagnetic bcc Cr and fcc Al.", "The relaxed crystal is itself among the listed phases, one from the Materials Project.", "r²SCAN puts the magnetic metals Cr, Fe and Co too low in energy beside many of their compounds, so one that has been made can seem unstable, most of all where that element is among its competing phases. In our tests, the formation energies of CoSb, Co₂P, Zr₂Co, HfCo₂, FeGe, FeSi and Cr₃Si lay about 0.1 to 0.2 eV per atom above measured ones, but those of Pt's alloys with Cr or Fe (CrPt₃, FePt, FePt₃ and Fe₃Pt) lay about as far below."], "values": {"formation_energy_eV_per_atom": 0.107, "energy_above_hull_meV_per_atom": 195, "cohesive_energy_eV_per_atom": 4.12, "band_gap_eV": 0.0, "states_at_fermi_level_per_eV_per_atom": 0.55, "unenhanced_sommerfeld_coefficient_mJ_per_K2_per_mol_of_atoms": 1.3, "density_g_per_cm3": 7.42, "volume_Å3_per_atom": 13.45, "magnetic_order": "none", "dimensions_of_bonding": 3, "is_polar": true, "nearest_neighbours_Å": {"Cr–Cr": 2.41, "Nb–Cr": 2.8, "Cr–Al": 2.82}, "neighbours": {"Nb1": "12 Cr (3 at 2.80, 3 at 2.84 and 6 at 2.85 Å), 3 Al at 2.96 Å and 1 Nb at 3.00 Å", "Nb2": "12 Cr (3 at 2.84 and 9 at 2.86 Å) and 4 Nb (3 at 2.98 and 1 at 3.00 Å)", "Nb3": "12 Cr (6 at 2.83, 3 at 2.85 and 3 at 2.90 Å), 1 Al at 2.93 Å and 3 Nb at 2.98 Å", "Cr1": "6 Cr (3 at 2.41 and 3 at 2.42 Å), 3 Nb at 2.84 Å and 3 Al at 2.84 Å [icosahedron]", "Cr2": "6 Cr at 2.44 Å and 6 Nb (3 at 2.84 and 3 at 2.85 Å) [icosahedron]", "Cr3": "6 Cr (3 at 2.42, 2 at 2.43 and 1 at 2.44 Å), 4 Nb (1 at 2.80, 2 at 2.83 and 1 at 2.86 Å) and 2 Al at 2.83 Å [icosahedron]", "Cr4": "6 Cr (3 at 2.41 and 3 at 2.44 Å), 1 Al at 2.82 Å and 5 Nb (2 at 2.85, 2 at 2.86 and 1 at 2.90 Å) [icosahedron]", "Al": "12 Cr (3 at 2.82, 6 at 2.83 and 3 at 2.84 Å) and 4 Nb (1 at 2.93 and 3 at 2.96 Å)"}, "lowest_mixture_of_other_formulas": [{"formula": "Cr", "share_of_atoms": 0.667}, {"formula": "Nb2Al", "space_group": "P4_2/mnm", "share_of_atoms": 0.25, "formation_energy_eV_per_atom": -0.349, "structure_is_from": "the Materials Project"}, {"formula": "Nb", "share_of_atoms": 0.083}], "energy_above_that_mixture_meV_per_atom": 195}, "structure": {"cell": {"a": 4.849, "c": 23.775}, "sites": [["Nb", "3a", 0, 0, 0], ["Nb", "3a", 0, 0, 0.1264], ["Nb", "3a", 0, 0, 0.503], ["Cr", "3a", 0, 0, 0.314], ["Cr", "3a", 0, 0, 0.8137], ["Cr", "9b", 0.1664, 0.8336, 0.8979], ["Cr", "9b", 0.1675, 0.8325, 0.3962], ["Al", "3a", 0, 0, 0.6263]], "relaxed_in": "r²SCAN", "before_relaxation": {"source": "a calculated one from the Materials Project", "space_group": "R3m", "cell": {"a": 4.881, "c": 23.891}, "sites": [["Nb", "3a", 0, 0, 0], ["Nb", "3a", 0, 0, 0.1261], ["Nb", "3a", 0, 0, 0.5026], ["Cr", "3a", 0, 0, 0.3136], ["Cr", "3a", 0, 0, 0.8137], ["Cr", "9b", 0.1664, 0.8336, 0.8975], ["Cr", "9b", 0.1675, 0.8325, 0.3963], ["Al", "3a", 0, 0, 0.6261]]}}, "notes_on_the_results": {"notes": ["Another structure of this formula, one from the Materials Project in space group P3m1, lies 23 meV per atom above the crystal.", "No lower state came from starting with parallel or opposed spins."]}, "run_times": {"relaxation_and_ground_state": ["r²SCAN single point, 17 runs (12 atoms): from 13 s (256 k-points, light settings) to 46 s (196 k-points, spin-polarised, light settings) on 4 vCPUs (AMD EPYC), summing to 9.0 min.", "r²SCAN single point, 5 runs (spin-polarised, light settings): from 22 s (12 atoms, 242 k-points) to 67 s (24 atoms, 128 k-points) on 16 vCPUs (AMD EPYC), summing to 3.2 min.", "r²SCAN relaxation, 3 runs (12 atoms): from 11 s (256 k-points, 5 steps) to 67 s (242 k-points, spin-polarised, 9 steps) on 16 vCPUs (AMD EPYC), summing to 2.0 min.", "r²SCAN single point, 3 runs (12 atoms, 196 k-points, spin-polarised, light settings): 7.3 to 7.7 min each on 4 vCPUs (AMD EPYC), summing to 22 min.", "r²SCAN single point with band energies (12 atoms, 256 k-points, bands at 154 k-points): 15 s on 16 vCPUs (AMD EPYC).", "Together these used 3.6 vCPU-hours."]}}